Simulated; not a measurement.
{"formula": "Mn3Al2Si3O12", "space_group": "Ia-3d", "property": "relaxed structure and ground state", "method": {"name": "r²SCAN", "program": "VASP 6.6.1", "in_general": "The crystal is relaxed with density functional theory in VASP, a plane-wave PAW code, using r²SCAN, a meta-GGA functional, with spin. DFT starts from a learned potential's guess (PET-MAD or PET-OMat) where that lies near the starting structure, and from the starting structure too where the guess goes far. A few collinear magnetic orders are tried wherever a moment survives, and the relaxation keeps the starting symmetry unless such an order lowers it. All this is at 0 K, for perfectly ordered crystals, without zero-point energy, spin–orbit coupling, a Hubbard U or long-range dispersion forces. VASP gives the energies, forces and stresses, and our own optimiser moves the atoms and the cell, with the stress corrected for the finite cutoff."}, "values": {"volume_Å3_per_atom": 9.78, "density_g_per_cm3": 4.2, "formation_energy_eV_per_atom": -2.802, "cohesive_energy_eV_per_atom": 6.03, "band_gap_eV": 3.61, "least_direct_gap_eV": 3.64, "magnetic_order": "antiferromagnetic", "net_spin_moment_μB_per_formula_unit": 0.0, "largest_atomic_spin_moment_μB": 4.32}, "structure": {"cell": {"a": 11.609}, "sites": [["Mn", "24c", 0.125, 0, 0.25], ["Al", "16a", 0, 0, 0], ["Si", "24d", 0.375, 0, 0.25], ["O", "96h", 0.0349, 0.0476, 0.6522]], "relaxed_in": "r²SCAN", "starting_structure": "a measured one from the Crystallography Open Database", "before_relaxation": {"space_group": "Ia-3d", "cell": {"a": 11.615}, "sites": [["Mn", "24c", 0.125, 0, 0.25], ["Al", "16a", 0, 0, 0], ["Si", "24d", 0.375, 0, 0.25], ["O", "96h", 0.0348, 0.0479, 0.6523]]}}, "measured": ["Measured at 298 K: a = 11.615 Å (Rodehorst et al., American Mineralogist 87, 542, 2002; COD 9002692). The relaxed volume is 0.1% smaller. In the measured cell, the relaxed fractional coordinates put every atom within 0.01 Å of its measured place."], "notes_on_the_results": {"notes": ["Relaxed Mn₃Al₂Si₃O₁₂: space group Ia-3d, 80 atoms in the primitive cell, 9.78 Å³ per atom, 4.20 g/cm³", "Neighbours: Mn has 8 O (4 at 2.25 and 4 at 2.40 Å). Al has 6 O at 1.90 Å [AlO₆ octahedron]. Si has 4 O at 1.64 Å [SiO₄ tetrahedron, angles 101 to 114°]. O has 1 Si at 1.64 Å, 1 Al at 1.90 Å (Si–O–Al 133°) and 2 Mn at 2.25 and 2.40 Å. The shortest Mn–Si distance is 2.90 Å, Mn–Al 3.24 Å, Al–Si 3.24 Å, Mn–Mn 3.55 Å and Si–Si 3.55 Å.", "Formation energy: −2.802 eV per atom, from antiferromagnetic δ-Mn (space group Im-3m, lower in r²SCAN than its usual form), fcc Al (space group Fm-3m), Si (space group Fd-3m) and O₂ molecules.", "Magnetism: antiferromagnetic, with no net moment. Spins are opposed in 2/3 of the Mn–Mn pairs at 3.55 Å. The moments within atomic spheres, whose radii are about 0.4 of each atom's shortest bond and so grow with it, are Mn ±4.32; O ±0.04 and 0.00 μB. A doubled cell would be over our limit of 80 atoms, so spins that are one cell apart were parallel in every start.", "This is the lowest state found from six collinear starts. On the structure relaxed from parallel spins, rougher runs with fewer k-points give the states these energies in meV per Mn, by the share of Mn–Mn pairs that are opposed: this order (2/3 at 3.55 Å, 1/3 at 5.43 Å and all at 5.80 Å), −5.9; half at 3.55 Å, half at 5.43 Å and none at 5.80 Å, −5.1; 2/3 at 3.55 Å, 2/3 at 5.43 Å and none at 5.80 Å, −4.4; half at 3.55 Å, half at 5.43 Å and all at 5.80 Å, −3.2; parallel, 0. With the full k-points, and relaxed only where that promised a gain, this state lies 6.0 meV per Mn below parallel spins. Relaxing this order promised next to no gain, so its structure is the one to which the parallel start relaxed. The list leaves out further states, from −2.0 up.", "Band gap (r²SCAN): 3.61 eV, indirect, from N to Γ. The least direct gap is 3.64 eV, at a point near k = (0.75, 0.25, 0). Here k is in the reciprocal axes of the conventional cell."]}, "run_times": {"this_calculation": ["The learned potential PET-OMat, first guess at the structure, which DFT may not use (80 atoms): 19 s on 4 vCPUs (Intel Xeon).", "VASP, r²SCAN single point, 3 runs (80 atoms, 2×2×2 k-mesh, spin-polarised, light settings): 42 to 62 min each on 4 vCPUs (AMD EPYC), summing to 2.5 h.", "VASP, r²SCAN single point, 7 runs (80 atoms, spin-polarised): from 15 min (2×2×2 k-mesh, light settings) to 54 min (3×3×3 k-mesh) on 16 vCPUs, summing to 3.7 h.", "The learned potential PET-OMat, finite-difference Hessian to precondition DFT's relaxation (80 atoms): 13 s on 4 vCPUs (AMD EPYC).", "VASP, r²SCAN relaxation (80 atoms, 2×2×2 k-mesh, spin-polarised, 2 steps): 33 min on 16 vCPUs (Intel Xeon).", "VASP, r²SCAN single point with band energies (80 atoms, 3×3×3 k-mesh, bands at 33 k-points, spin-polarised): 1.7 h on 32 vCPUs (AMD EPYC).", "Together these used 132 vCPU-hours."]}}